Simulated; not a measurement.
{"formula": "RbZnInCl6", "space_group": "P-31c", "property": "electric field gradients and quadrupole couplings", "method": {"name": "r²SCAN+rVV10", "program": "dft", "known_error": "In our tests on 74 crystals, 83 quadrupole couplings of various elements lay typically 10% from the measured ones, and within 25% four times in five, though small ones can be far off."}, "notes": ["The gradients are for atoms at rest. Vzz is the tensor's principal value of largest size. A coupling is the size of eQVzz/h, for the isotope's tabulated quadrupole moment Q (Stone, IAEA, INDC(NDS)-0833, 2021).", "Spin–orbit coupling is left out, which can move the gradients at and beside In. In our tests it moved some heavy elements' by next to nothing, and Bi's in Bi₂Se₃ by over half.", "The remaining notes are on the crystal's structure and ground state.", "The gap of a halide in r²SCAN+rVV10 is typically 25 to 35% too narrow, by our tests."], "structure": {"cell": {"a": 6.432, "c": 14.538}, "sites": [["Rb", "2b", 0, 0, 0], ["Zn", "2c", "1/3", "2/3", 0.25], ["In", "2d", "2/3", "1/3", 0.25], ["Cl", "12i", 0.0077, 0.3712, 0.1519]], "relaxed_in": "r²SCAN+rVV10", "starting_structure": "a calculated one from the Alexandria database"}, "values": {"sites": {"Rb": {"Vzz_1e21_V_per_m2": -3.4, "asymmetry": 0.0, "isotope": "87Rb", "quadrupole_coupling_size_MHz": 11.0, "highest_NQR_line_MHz": 5.49}, "Zn": {"Vzz_1e21_V_per_m2": -0.061, "asymmetry": 0.0, "isotope": "67Zn", "quadrupole_coupling_size_MHz": 0.181, "highest_NQR_line_MHz": 0.054}, "In": {"Vzz_1e21_V_per_m2": 0.59, "asymmetry": 0.0, "isotope": "115In", "quadrupole_coupling_size_MHz": 11.0, "highest_NQR_line_MHz": 1.83}, "Cl": {"Vzz_1e21_V_per_m2": -10.2, "asymmetry": 0.73, "Vzz_axis": "at 89° to its shortest bond (to Zn)", "isotope": "35Cl", "quadrupole_coupling_size_MHz": 20.1, "highest_NQR_line_MHz": 10.9}}}, "ground_state": {"method": "r²SCAN+rVV10", "program": "dft", "energy_above_hull_meV_per_atom": 24, "magnetic_order": "none"}, "notes_on_the_results": {"notes": ["By Löwdin's projections, Cl's p orbital along the axis of Vzz holds 1.96 electrons, and the two across it 1.80 each on average. These counts move charge from anions to cations, so they compare only between sites with like neighbours, and to about 0.03 electron. In our tests an imbalance of under 0.2 electron followed the gradient poorly."]}, "run_times": {"this_property": ["r²SCAN+rVV10 single point with electric field gradients (18 atoms, 108 k-points): 10 s on 16 vCPUs (Intel Xeon).", "r²SCAN+rVV10 single point (18 atoms, 108 k-points): 8 s on 16 vCPUs (AMD EPYC).", "Together these used 4.8 vCPU-minutes."]}}